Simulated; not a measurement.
{"formula": "NiTi2O5", "space_group": "C2/c", "property": "electric field gradients and quadrupole couplings", "method": {"name": "r²SCAN+U (U = 2.4 eV on Ni and 1.4 eV on Ti)", "program": "our DFT code", "known_error": "In our tests on 74 crystals, none a known magnet or with a U, 83 quadrupole couplings lay typically 10% from the measured ones, but small ones can be far off, and in four salts with nearly degenerate d orbitals Fe's Mössbauer splittings were mostly 1.6 to 3 times too large."}, "notes": ["The gradients are for atoms at rest. Vzz is the tensor's principal value of largest size. A coupling is the size of eQVzz/h, for the isotope's tabulated quadrupole moment Q (Stone, IAEA, INDC(NDS)-0833, 2021). A site's number counts its element's sites in the structure's order.", "The gradient at Ni is less sure than the known error says. In our repeats of gradients over 0.3 × 10²¹ V/m² that passed our other checks, our DFT code's and VASP's sizes differed by over a quarter at 17 of 48 sites of Ni and 12 of 44 of Ir, against 4% of all others.", "The gradients are those of the magnetic state, whose order, uneven filling of the orbitals or slight distortion can give a site a gradient or an asymmetry that the structure's symmetry forbids. Where it makes a site's atoms differ, the largest is given. An NQR line leaves out the hyperfine field of that order, which would split it.", "The remaining notes are on the crystal's structure and ground state.", "In our tests on oxides of divalent Mn or Ni, the gap in r²SCAN with a U was mostly too narrow, by up to 1.8 eV.", "r²SCAN+U can choose the wrong magnetic order, or give one to a crystal that really has none."], "caution": "Some of these results are doubtful; see the notes after them.", "values": {"sites": {"Ni": {"Vzz_1e21_V_per_m2": -1.73, "asymmetry": 0.07, "isotope": "61Ni", "quadrupole_coupling_size_MHz": 6.77, "highest_NQR_line_MHz": 3.39}, "Ti": {"Vzz_1e21_V_per_m2": 1.67, "asymmetry": 0.66, "Vzz_axis": "at 35° to its shortest bond (to O)", "isotope": "49Ti", "quadrupole_coupling_size_MHz": 9.99, "highest_NQR_line_MHz": 2.04}, "O1": {"Vzz_1e21_V_per_m2": -3.8, "asymmetry": 0.12, "isotope": "17O", "quadrupole_coupling_size_MHz": 2.35, "highest_NQR_line_MHz": 0.703}, "O2": {"Vzz_1e21_V_per_m2": -2.76, "asymmetry": 0.94, "isotope": "17O", "quadrupole_coupling_size_MHz": 1.71, "highest_NQR_line_MHz": 0.456}, "O3": {"Vzz_1e21_V_per_m2": -2.97, "asymmetry": 0.36, "isotope": "17O", "quadrupole_coupling_size_MHz": 1.84, "highest_NQR_line_MHz": 0.539}}}, "structure": {"cell": {"a": 10.058, "b": 5.075, "c": 7.018, "beta": 110.77}, "sites": [["Ni", "4a", 0, 0, 0], ["Ti", "8f", 0.1339, 0.4853, 0.2213], ["O", "4e", 0, 0.2134, 0.25], ["O", "8f", 0.0857, 0.3525, 0.945], ["O", "8f", 0.1933, 0.1705, 0.6623]], "relaxed_in": "r²SCAN+U (U = 2.4 eV on Ni and 1.4 eV on Ti)", "starting_structure": "a calculated one from the Open Quantum Materials Database"}, "ground_state": {"method": "r²SCAN+U", "program": "our DFT code", "energy_above_hull_meV_per_atom": 18, "magnetic_order": "antiferromagnetic"}, "notes_on_the_results": {"notes": ["Where the asymmetry is near 1, Vzz's sign and axis say little."]}, "run_times": {"this_property": ["Our DFT code, r²SCAN+U single point with electric field gradients (32 atoms, 120 k-points, spin-polarised): 61 s on 16 vCPUs (AMD EPYC)."]}}